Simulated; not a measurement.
{"formula": "ErNiAl4", "space_group": "Cmcm", "property": "phonon-limited electrical resistivity", "method": {"name": "Harmonic phonons and their coupling to the electrons by linear response in r²SCAN, without spin–orbit coupling, and then the Boltzmann equation, whose result our own script scales to the converged plasma energy", "program": "our DFT code", "known_error": "In our tests it gave 0.35 to 1.6 times the measured resistivities of 37 compounds, and typically 0.85 times, but no crystal in those tests has 4f moments."}, "notes": ["The mesh of phonons stands for a supercell 12 Å wide. The electrons' smearing of 0.4 eV, with which the phonons were calculated, can hide a weak charge-density wave. For the sums over the Fermi surface, the phonons and their coupling were interpolated onto a much denser mesh.", "The resistivity that is given without an axis is the inverse of the conductivity's mean over directions, the mean free path is a mean too, and the plasma energy a root mean square.", "The 4f moments of Er, which would scatter the carriers too, are left out.", "In our tests on 20 superconductors, λ in r²SCAN was typically 1.5 times the value inferred from experiment.", "The remaining notes are on the crystal's structure and ground state.", "Er is calculated as trivalent, with its 4f electrons held in the core, so their moment and levels are left out. Its PAW file is pslibrary's, regenerated with an added f projector that was set by agreement with VASP."], "caution": "Some of these results are doubtful; see the notes after them.", "values": {"resistivity_300K_microohm_cm": 18, "resistivity_by_axis_300K_microohm_cm": {"a": 12, "b": 41, "c": 16}, "resistivity_rise_300K_percent_per_K": 0.38, "resistivity_77K_microohm_cm": 2.3, "resistivity_of_8nm_wire_along_best_of_three_axes_300K_microohm_cm": 23, "current_weighted_mean_free_path_300K_nm": 9.9, "drude_lifetime_300K_fs": 14, "electronic_thermal_conductivity_by_wiedemann_franz_300K_W_per_m_K": 42, "plasma_energy_eV": 4.5, "plasma_energy_by_axis_eV": {"a": 5.3, "b": 2.9, "c": 4.8}, "root_mean_square_fermi_speed_1e6_m_per_s": 0.6, "states_of_both_spins_at_fermi_level_per_eV_per_atom": 0.36, "electron_phonon_coupling_lambda": 0.34, "transport_electron_phonon_coupling": 0.35, "phonon_energy_below_which_half_of_the_transport_coupling_lies_meV": 22, "phonon_energy_below_which_half_of_the_resistivity_at_77K_lies_meV": 13}, "structure": {"cell": {"a": 4.018, "b": 15.223, "c": 6.581}, "sites": [["Er", "4c", 0, 0.3809, 0.25], ["Ni", "4c", 0, 0.7272, 0.25], ["Al", "4a", 0, 0, 0], ["Al", "4c", 0, 0.5762, 0.25], ["Al", "8f", 0, 0.1886, 0.0534]], "relaxed_in": "r²SCAN", "starting_structure": "a calculated one from the Materials Project"}, "ground_state": {"method": "r²SCAN", "program": "our DFT code", "energy_above_hull_meV_per_atom": 0, "magnetic_order_without_4f_moments": "none"}, "notes_on_the_results": {"notes": ["The density of states is averaged over much less than 0.1 eV, and a mean over that range differs from it.", "In μΩ cm, the resistivity is 1207 times the transport coupling, λ_tr, over the square of the plasma energy in eV, times 0.93 for how fully 300 K excites the phonons, and times 0.89 for the rest: the current favours the states that scatter least, and the bands change within kT of the Fermi level. The rise with temperature and the value at 77 K are by Ziman's formula, which at 77 K lay 10 to 80% above the full Boltzmann equation in our tests.", "The wire is a square one along a, the best of three directions at right angles, whose walls scatter every electron diffusely. Wires in other directions may differ: in our two tests on cubic metals, they gave up to 7% more in NiAl, and about twice as much in ReO₃.", "The mean free path isn't scaled to the converged plasma energy, and its convergence with the mesh for the Fermi surface wasn't checked. With an eighth of the points on the mesh for the Fermi surface, the resistivity comes out within 1%, and the wire's differs by under 1%. The density of states on the mesh for the Fermi surface is 6% above the converged one, so λ is probably about as much too high. The figure that is given for the states at the Fermi level is the converged one, and not the mesh's. The phonons' own mesh wasn't refined. At q = (0, 0, 0.5), q = (0, 1, 0), q = (0.5, 0.5, 0) and q = (0.5, 0.5, 0.5) in the reciprocal axes of the cell that is given, where a distortion would double the primitive cell, the phonons are merely interpolated, so an instability there could be missed."]}, "run_times": {"this_property": ["Our DFT code, r²SCAN single point (12 atoms, 48 k-points): 5 s on 4 vCPUs (AMD EPYC).", "Our DFT code, r²SCAN single point (12 atoms, 480 k-points): 11 s on 16 vCPUs (Intel Xeon).", "Our DFT code, r²SCAN relaxation (12 atoms, 200 k-points, 3 steps): 7 s on 16 vCPUs (AMD EPYC).", "Our DFT code, r²SCAN DFPT electron–phonon coupling with its ground state, Boltzmann resistivity and Eliashberg equations (12 atoms, 162 k-points, 6-point q-mesh, 3,072-point fine k- and q-mesh): 36 min on 60 vCPUs (AMD EPYC).", "Together these used 36 vCPU-hours."]}}